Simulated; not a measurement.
{"formula": "Ta3Nb2B6", "space_group": "Cmmm", "property": "orbital make-up of the electronic states", "method": {"name": "r²SCAN, with Löwdin's projections of the states", "program": "our DFT code", "known_error": "In our tests on 61 crystals, our DFT code and VASP agreed within 0.05 eV on a centre and 1 point on a share nine times in ten, but another choice of orbitals often changes a share by 10 to 60% of itself, and typically moves a centre by 0.1 eV, or by 0.3 for an early metal's d and 0.7 for a metal's p."}, "notes": ["Our DFT code projects the states on free atoms' orbitals, made orthogonal by Löwdin's method, and our own script averages over energy, so counts and shares are approximate.", "A shell's centre is the mean energy of the middle 80% of its filled states, over all its element's atoms, and its marks are the means around their 10% and 90% points. Its count includes its share of the bonds, so a formally empty shell has one too.", "Energies are from the Fermi level, and states are counted down to −17 eV. A shell may have gaps between its marks, so its centre is a mean and needn't be a level. Weight in a distant band can pull a mark far out, and the centre too.", "Densities of states are of both spins, and are converged to about 5%, except beside narrow peaks and in dips. Those at the Fermi level are averaged over about 0.1 eV, so beside a steep edge they take in its tail.", "The rest of the states lies in shells that aren't named, such as most elements' outer s, or in no orbital, as between the atoms. Most metals' empty p shells aren't projected on, so their neighbours' counts and shares take in part of that weight.", "These states are calculated without spin–orbit coupling, which would split Ta 5d."], "structure": {"cell": {"a": 3.147, "b": 22.725, "c": 3.292}, "sites": [["Ta", "2a", 0, 0, 0], ["Ta", "4j", 0, 0.1944, 0.5], ["Nb", "4i", 0, 0.3857, 0], ["B", "4i", 0, 0.2731, 0], ["B", "4j", 0, 0.0818, 0.5], ["B", "4j", 0, 0.4605, 0.5]], "relaxed_in": "r²SCAN", "starting_structure": "a calculated one from the Open Quantum Materials Database"}, "values": {"filled_shells": {"Ta 5d": {"electrons_per_atom": 3.9, "centre_eV": -3.86, "lower_mark_eV": -8.7, "upper_mark_eV": -1.2}, "Nb 4d": {"electrons_per_atom": 4.2, "centre_eV": -3.54, "lower_mark_eV": -7.6, "upper_mark_eV": -1.1}, "B 2p": {"electrons_per_atom": 2.5, "centre_eV": -5.34, "lower_mark_eV": -9.8, "upper_mark_eV": -2.7}}, "states_at_the_fermi_level_per_eV_per_atom": 0.24, "mean_states_per_eV_per_atom_in_ranges_from_the_fermi_level": {"−1.5 to 0 eV": 0.19, "−0.3 to 0 eV": 0.22, "0 to 0.3 eV": 0.29, "0 to 1.5 eV": 0.33}, "shares_at_the_fermi_level_percent": {"Ta 5d": 47, "Nb 4d": 36, "B 2p": 14, "the rest": 3}, "states_at_the_fermi_level_per_eV_per_atom_of_its_element": {"Ta 5d": 0.41, "Nb 4d": 0.47, "B 2p": 0.061}}, "ground_state": {"method": "r²SCAN", "program": "our DFT code", "energy_above_hull_meV_per_atom": 11, "magnetic_order": "none"}, "notes_on_the_results": {"notes": ["Within 1.5 eV of the Fermi level the density of states, per eV and atom and averaged over about 0.1 eV, is highest (0.39) at the upper end of that range. Within 1.5 eV of the Fermi level it is lowest (0.14) at −0.80 eV."]}, "run_times": {"this_property": ["Our DFT code, r²SCAN single point with density of states (11 atoms, 11×11×11 k-mesh, 8,820-point k-mesh for the density of states): 56 s on 16 vCPUs (AMD EPYC)."]}}